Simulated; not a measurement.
{"material": "C2/m TaAs₂(20-1) on Cmcm Nb₂B₃(010)", "family": "joints between two conductors", "design": {"substrate": "Nb2B3", "film": "TaAs2", "fit": 1}, "method": "One abrupt interface between two stoichiometric slabs in vacuum, at 0 K, with the film strained to the substrate. Indices are on the axes of each space group's standard setting. Each crystal was relaxed beforehand in r²SCAN+rVV10 in VASP. The learned potential PET-MAD ranked its faces and endings, and with D3 chose the arrangement, and but for magnetic metals and some other magnets set the film's thinning and inner displacements and each slab's far face, which DFT holds as they are. r²SCAN+rVV10 in our DFT code (PAW, 480 eV, dipole correction) relaxed up to 6 Å on each side of the interface, and the same atoms of each slab alone, for up to three pairs of endings. The values are those of the pair with the highest work of separation less the cost of its two cuts, which is the potential's less what the bare slabs gain in DFT.", "check_against_measurements": {"summary": "The works were compared with published values for 30 pairs. The 6 pairs of solid elements, whose values rest on estimated surface energies, were 0.27 J/m² off (root mean square), but the 24 of a metal on a carbide, nitride or boride, mostly measured as liquid drops and then raised by 28% (the median by which the solid metals' calculated surface energies exceed their liquids' measured surface tensions), were 1.3 J/m² too high on average, and their differences hardly beat predicting none (1.15 against 1.26 J/m²). The work functions of 41 faces, nearly all of elements, were 0.31 eV off, and 0.11 eV too low on average. Works between other compounds, and the distance, are unchecked. About a fifth of the library was added after this comparison: most of its magnets, ordered alloys and semimetals, every crystal of over 24 atoms, and those with Pr, Nd or a noble gas.", "properties": {"work of separation": {"bar": "missed, with an error in a change of 1.18 J/m², against a bar of 0.45 and 1.44 for predicting no change", "least_change_taken_as_resolved": "1.45 J/m²"}, "contact potential": {"bar": "missed, with an error in a change of 0.41 eV, against a bar of 0.30 and 0.82 for predicting no change", "least_change_taken_as_resolved": "0.45 eV"}}}, "warnings": ["Nothing tests how far the two crystals would react in time, or whether this interface could be grown. Other faces, endings or oxygen contents can give very different values."], "caution": "Some of these results are doubtful; see the notes after them.", "substrate": {"formula": "Nb2B3", "space_group": "Cmcm", "lattice_lengths_A": [3.302, 19.476, 3.123], "face": "(010)", "cells_in_the_ending": 1, "outer_planes_before_relaxing": "Nb, B at 0.7 Å, B at 1.7 Å, Nb at 2.6 Å", "on_the_relaxed_bare_face": "each element's outermost atom lies at a depth of 0.0 Å for Nb and 0.7 Å for B", "bare_work_function_eV": 4.16}, "film": {"formula": "TaAs2", "space_group": "C2/m", "lattice_lengths_A": [9.348, 3.406, 7.78], "face": "(20-1)", "cells_in_the_ending": 1, "outer_planes_before_relaxing": "As₂, Ta at 0.8 Å, Ta at 1.9 Å, As₂ at 2.6 Å", "on_the_relaxed_bare_face": "each element's outermost atom lies at a depth of 0.0 Å for As and 0.9 Å for Ta", "note": "The lattice lengths are the unstrained crystal's, and the bare levels the strained film's.", "bare_work_function_eV": 5.13}, "fit": "4 cells of TaAs₂(20-1) on 9 of Nb₂B₃(010), with [1-12] along [10-2], in 92.8 Å² and 252 atoms; the film is strained by +0.8% and −0.7% in the plane and +0.1% along its normal", "values": {"work_of_separation_J_per_m2": 3.46, "shortest_distance_across_A": 2.52, "contact_potential_eV": 0.98}, "standard_errors": {}, "definitions": {"work_of_separation_J_per_m2": "The energy to part the interface into two relaxed slabs, with the film still strained.", "shortest_distance_across_A": "The shortest distance between an atom of the substrate and one of the film.", "contact_potential_eV": "The film's work function less the substrate's, on the bare faces that join."}, "search": ["the learned potential PET-MAD, with D3's dispersion, relaxed 32 placings, and has a work of separation of 3.70 J/m² for this one", "Nb₂B₃ ends, before relaxing and in one cell of its face, in Nb, B at 0.7 Å, B at 1.7 Å, Nb at 2.6 Å", "TaAs₂ ends, before relaxing and in one cell of its face, in As₂, Ta at 0.8 Å, Ta at 1.9 Å, As₂ at 2.6 Å"], "other_endings": [], "bonding": "shortest distance across 2.52 Å (As–Nb, the film's atom first); contacts within 1.17 times their covalent radii and 0.7 Å of both atoms' shortest: As–Nb 18.3 per nm² at 2.52–3.18 Å, Ta–Nb 4.3 per nm² at 3.02–3.29 Å", "structure": {"cell_A": [[-6.247, 3.302, 0.0], [-3.123, -13.207, 0.0], [0.0, 0.0, 44.8]], "symbols": "Nb B B Nb B B Nb B B Nb Nb B B Nb B B Nb B B Nb Nb B B Nb B B Nb B B Nb Nb B B Nb B B Nb B B Nb Nb B B Nb B B Nb B B Nb Nb B B Nb B B Nb B B Nb Nb B B Nb B B Nb B B Nb Nb B B Nb B B Nb B B Nb Nb B B Nb B B Nb B B Nb Nb B B Nb B B Nb B B Nb Nb B B Nb B B Nb B B Nb Nb B B Nb B B Nb B B Nb Nb B B Nb B B Nb B B Nb Nb B B Nb B B Nb B B Nb Nb B B Nb B B Nb B B Nb Nb B B Nb B B Nb B B Nb Nb B B Nb B B Nb B B Nb Nb B B Nb B B Nb B B Nb As As Ta Ta As As As As Ta Ta As As As As Ta Ta As As As As Ta Ta As As As As Ta Ta As As As As Ta Ta As As As As Ta Ta As As As As Ta Ta As As As As Ta Ta As As As As Ta Ta As As As As Ta Ta As As As As Ta Ta As As", "substrate_atoms": 180, "positions_from_the_learned_potential_A": [[-5.46, -8.26, 6.56], [-3.9, -6.61, 7.26], [-5.47, -6.61, 8.2], [-3.9, -8.26, 9.12], [-5.47, -6.61, 10.0], [-3.9, -6.6, 10.9], [-5.47, -8.25, 11.77], [-3.9, -6.6, 12.68], [-5.47, -6.6, 13.65], [-3.9, -8.25, 14.37], [-5.47, -6.6, 16.22], [-3.9, -8.25, 16.95], [-5.47, -8.25, 17.92], [-3.9, -6.6, 18.83], [-5.47, -8.26, 19.69], [-3.9, -8.25, 20.57], [-5.46, -9.91, 21.47], [-3.91, -8.27, 22.36], [-5.47, -8.23, 23.24], [-3.88, -9.91, 24.04], [-5.46, -4.95, 6.56], [-3.9, -3.31, 7.26], [-5.47, -3.3, 8.2], [-3.9, -4.95, 9.12], [-5.47, -3.3, 10.0], [-3.9, -3.3, 10.9], [-5.47, -4.95, 11.77], [-3.9, -3.3, 12.68], [-5.47, -3.3, 13.65], [-3.9, -4.95, 14.37], [-5.47, -3.3, 16.22], [-3.9, -4.95, 16.95], [-5.47, -4.95, 17.92], [-3.9, -3.3, 18.83], [-5.47, -4.95, 19.7], [-3.9, -4.95, 20.6], [-5.47, -6.6, 21.47], [-3.91, -4.98, 22.4], [-5.49, -4.98, 23.29], [-3.91, -6.64, 24.06], [-5.46, -1.65, 6.56], [-3.9, -0.0, 7.26], [-5.47, -0.0, 8.2], [-3.9, -1.65, 9.12], [-5.47, -0.0, 10.0], [-3.9, -0.0, 10.9], [-5.47, -1.65, 11.77], [-3.9, -0.0, 12.68], [-5.47, -0.0, 13.65], [-3.9, -1.65, 14.37], [-5.47, -0.0, 16.22], [-3.9, -1.65, 16.95], [-5.47, -1.65, 17.92], [-3.9, -0.0, 18.83], [-5.47, -1.65, 19.71], [-3.9, -1.65, 20.61], [-5.47, -3.3, 21.5], [-3.9, -1.66, 22.44], [-5.46, -1.65, 23.32], [-3.96, -3.35, 24.1], [-5.46, 1.65, 6.56], [-7.03, -9.91, 7.26], [-8.59, -9.91, 8.2], [-3.9, 1.65, 9.12], [-8.59, -9.91, 10.0], [-7.03, -9.91, 10.9], [-5.47, 1.65, 11.77], [-7.03, -9.91, 12.68], [-8.59, -9.91, 13.65], [-3.9, 1.65, 14.37], [-8.59, -9.91, 16.22], [-3.9, 1.65, 16.95], [-5.47, 1.65, 17.92], [-7.03, -9.91, 18.83], [-5.47, 1.65, 19.71], [-3.9, 1.65, 20.6], [-5.47, 0.01, 21.51], [-3.89, 1.67, 22.43], [-5.44, 1.67, 23.32], [-3.9, 0.02, 24.13], [-2.34, -8.26, 6.56], [-7.03, -3.31, 7.26], [-2.34, -6.61, 8.2], [-7.03, -4.95, 9.12], [-2.34, -6.61, 10.0], [-7.03, -3.3, 10.9], [-2.34, -8.25, 11.77], [-7.03, -3.3, 12.68], [-2.34, -6.6, 13.65], [-7.03, -4.95, 14.37], [-2.34, -6.6, 16.22], [-7.03, -4.95, 16.95], [-2.34, -8.25, 17.92], [-7.03, -3.3, 18.83], [-2.34, -8.25, 19.69], [-7.03, -4.95, 20.59], [-8.58, -6.61, 21.46], [-7.04, -4.95, 22.39], [-2.35, -8.25, 23.24], [-7.1, -6.58, 24.12], [-2.34, -4.95, 6.56], [-7.03, -0.0, 7.26], [-2.34, -3.3, 8.2], [-7.03, -1.65, 9.12], [-2.34, -3.3, 10.0], [-0.78, -3.3, 10.9], [-2.34, -4.95, 11.77], [-7.03, -0.0, 12.68], [-2.34, -3.3, 13.65], [-7.03, -1.65, 14.37], [-2.34, -3.3, 16.22], [-7.03, -1.65, 16.95], [-2.34, -4.95, 17.92], [-7.03, -0.0, 18.83], [-2.34, -4.95, 19.71], [-7.02, -1.64, 20.61], [-2.34, -6.6, 21.48], [-7.03, -1.64, 22.44], [-2.35, -4.96, 23.32], [-7.02, -3.3, 24.17], [-2.34, -1.65, 6.56], [-0.78, -0.0, 7.26], [-2.34, -0.0, 8.2], [-0.78, -1.65, 9.12], [-2.34, -0.0, 10.0], [-0.78, -0.0, 10.9], [-2.34, -1.65, 11.77], [-0.78, -0.0, 12.68], [-2.34, -0.0, 13.65], [-0.78, -1.65, 14.37], [-2.34, -0.0, 16.22], [-0.78, -1.65, 16.95], [-2.34, -1.65, 17.92], [-0.78, -0.0, 18.83], [-2.34, -1.65, 19.71], [-0.78, -1.65, 20.62], [-2.34, -3.3, 21.52], [-0.77, -1.64, 22.45], [-2.34, -1.65, 23.33], [-6.96, 0.01, 24.21], [-5.46, -11.56, 6.56], [-3.9, -9.91, 7.26], [-5.47, -9.91, 8.2], [-3.9, -11.56, 9.12], [-5.47, -9.91, 10.0], [-3.9, -9.91, 10.9], [-5.47, -11.56, 11.77], [-3.9, -9.91, 12.68], [-5.47, -9.91, 13.65], [-3.9, -11.56, 14.37], [-5.47, -9.91, 16.22], [-3.9, -11.56, 16.95], [-5.47, -11.56, 17.92], [-3.9, -9.91, 18.83], [-5.47, -11.57, 19.7], [-3.91, -11.56, 20.59], [-2.34, 0.0, 21.51], [-3.9, -11.56, 22.39], [-5.45, -11.53, 23.29], [-0.76, 0.02, 24.17], [-8.59, -8.26, 6.56], [-7.03, -6.61, 7.26], [-8.59, -6.61, 8.2], [-7.03, -8.26, 9.12], [-2.34, -9.91, 10.0], [-7.03, -6.6, 10.9], [-8.59, -8.25, 11.77], [-7.03, -6.6, 12.68], [-8.59, -6.6, 13.65], [-7.03, -8.25, 14.37], [-8.59, -6.6, 16.22], [-7.03, -8.25, 16.95], [-8.59, -8.25, 17.92], [-7.03, -6.6, 18.83], [-8.59, -8.26, 19.7], [-7.03, -8.26, 20.58], [-8.59, -9.91, 21.49], [-7.03, -8.25, 22.38], [-8.58, -8.26, 23.24], [-6.97, -9.83, 24.14], [-2.55, 0.82, 38.24], [-8.26, -9.98, 38.02], [-1.12, -1.28, 37.34], [-6.2, -10.51, 36.32], [-5.36, 1.51, 35.71], [-1.56, 0.57, 35.45], [-5.94, -10.58, 33.59], [-6.04, 1.67, 33.37], [-1.3, 0.5, 32.77], [-4.04, 1.18, 31.67], [-8.67, -9.91, 31.06], [-2.5, -0.95, 30.88], [-3.76, 1.12, 29.0], [-3.08, -13.01, 28.71], [-2.24, -1.03, 28.23], [-7.36, -10.3, 27.05], [-6.57, 1.74, 26.33], [-2.62, 0.79, 26.28], [-3.33, -2.48, 38.24], [-5.91, -0.07, 38.02], [-1.9, -4.58, 37.34], [-3.86, -0.6, 36.32], [-6.14, -1.79, 35.71], [-2.34, -2.73, 35.45], [-3.6, -0.67, 33.59], [-6.82, -1.63, 33.37], [-2.08, -2.8, 32.77], [-4.82, -2.12, 31.67], [-6.33, -0.0, 31.06], [-3.28, -4.25, 30.86], [-4.56, -2.17, 29.03], [-6.97, 0.18, 28.74], [-2.99, -4.31, 28.2], [-4.97, -0.29, 27.07], [-7.23, -1.55, 26.31], [-3.48, -2.37, 26.35], [-4.11, -5.79, 38.24], [-6.69, -3.37, 38.02], [-2.68, -7.88, 37.34], [-4.64, -3.9, 36.32], [-6.92, -5.1, 35.71], [-3.12, -6.03, 35.45], [-4.38, -3.97, 33.59], [-7.6, -4.93, 33.37], [-2.86, -6.1, 32.77], [-5.6, -5.43, 31.67], [-7.11, -3.3, 31.06], [-4.08, -7.55, 30.82], [-5.31, -5.5, 29.0], [-7.76, -3.14, 28.73], [-3.78, -7.63, 28.08], [-5.73, -3.57, 27.11], [-7.91, -4.82, 26.18], [-4.31, -5.6, 26.31], [-4.89, -9.09, 38.24], [-7.48, -6.67, 38.02], [-3.46, -11.19, 37.34], [-5.42, -7.21, 36.32], [-7.7, -8.4, 35.71], [-3.9, -9.33, 35.45], [-5.16, -7.28, 33.59], [-8.38, -8.23, 33.37], [-3.64, -9.4, 32.77], [-6.38, -8.73, 31.67], [-7.89, -6.61, 31.06], [-4.86, -10.85, 30.84], [-6.1, -8.82, 28.97], [-8.54, -6.47, 28.69], [-4.59, -10.91, 28.14], [-6.5, -6.94, 27.07], [-8.61, -8.17, 25.84], [-5.12, -9.12, 26.2]], "relaxed_positions_A": [[-5.46, -8.26, 6.56], [-3.9, -6.61, 7.26], [-5.47, -6.61, 8.2], [-3.9, -8.26, 9.12], [-5.47, -6.61, 10.0], [-3.9, -6.6, 10.9], [-5.47, -8.25, 11.77], [-3.9, -6.6, 12.68], [-5.47, -6.6, 13.65], [-3.9, -8.25, 14.37], [-5.47, -6.6, 16.22], [-3.9, -8.25, 16.95], [-5.47, -8.25, 17.92], [-3.9, -6.6, 18.83], [-5.47, -8.26, 19.7], [-3.9, -8.25, 20.59], [-5.46, -9.91, 21.5], [-3.91, -8.27, 22.39], [-5.47, -8.23, 23.27], [-3.88, -9.91, 24.06], [-5.46, -4.95, 6.56], [-3.9, -3.31, 7.26], [-5.47, -3.3, 8.2], [-3.9, -4.95, 9.12], [-5.47, -3.3, 10.0], [-3.9, -3.3, 10.9], [-5.47, -4.95, 11.77], [-3.9, -3.3, 12.68], [-5.47, -3.3, 13.65], [-3.9, -4.95, 14.37], [-5.47, -3.3, 16.22], [-3.9, -4.95, 16.95], [-5.47, -4.95, 17.92], [-3.9, -3.3, 18.83], [-5.47, -4.95, 19.71], [-3.9, -4.95, 20.62], [-5.47, -6.6, 21.5], [-3.91, -4.98, 22.46], [-5.49, -4.98, 23.32], [-3.9, -6.67, 24.13], [-5.46, -1.65, 6.56], [-3.9, -0.0, 7.26], [-5.47, -0.0, 8.2], [-3.9, -1.65, 9.12], [-5.47, -0.0, 10.0], [-3.9, -0.0, 10.9], [-5.47, -1.65, 11.77], [-3.9, 0.0, 12.68], [-5.47, 0.0, 13.65], [-3.9, -1.65, 14.37], [-5.47, 0.0, 16.22], [-3.9, -1.65, 16.95], [-5.47, -1.65, 17.92], [-3.9, 0.0, 18.83], [-5.47, -1.65, 19.73], [-3.91, -1.65, 20.63], [-5.47, -3.3, 21.53], [-3.9, -1.65, 22.47], [-5.46, -1.64, 23.36], [-3.98, -3.33, 24.15], [-5.46, 1.65, 6.56], [-7.03, -9.91, 7.26], [-8.59, -9.91, 8.2], [-3.9, 1.65, 9.12], [-8.59, -9.91, 10.0], [-7.03, -9.91, 10.9], [-5.47, 1.65, 11.77], [-7.03, -9.91, 12.68], [-8.59, -9.91, 13.65], [-3.9, 1.65, 14.37], [-8.59, -9.91, 16.22], [-3.9, 1.65, 16.95], [-5.47, 1.65, 17.92], [-7.03, -9.91, 18.83], [-5.47, 1.64, 19.72], [-3.91, 1.64, 20.62], [-5.47, 0.01, 21.54], [-3.89, 1.67, 22.47], [-5.44, 1.69, 23.36], [-3.91, 0.02, 24.16], [-2.34, -8.26, 6.56], [-7.03, -3.31, 7.26], [-2.34, -6.61, 8.2], [-7.03, -4.95, 9.12], [-2.34, -6.61, 10.0], [-7.03, -3.3, 10.9], [-2.34, -8.25, 11.77], [-7.03, -3.3, 12.68], [-2.34, -6.6, 13.65], [-7.03, -4.95, 14.37], [-2.34, -6.6, 16.22], [-7.03, -4.95, 16.95], [-2.34, -8.25, 17.92], [-7.03, -3.3, 18.83], [-2.34, -8.25, 19.7], [-7.03, -4.94, 20.61], [-8.58, -6.6, 21.48], [-7.04, -4.96, 22.43], [-2.37, -8.26, 23.27], [-7.1, -6.59, 24.15], [-2.34, -4.95, 6.56], [-7.03, -0.0, 7.26], [-2.34, -3.3, 8.2], [-7.03, -1.65, 9.12], [-2.34, -3.3, 10.0], [-0.78, -3.3, 10.9], [-2.34, -4.95, 11.77], [-7.03, 0.0, 12.68], [-2.34, -3.3, 13.65], [-7.03, -1.65, 14.37], [-2.34, -3.3, 16.22], [-7.03, -1.65, 16.95], [-2.34, -4.95, 17.92], [-7.03, 0.0, 18.83], [-2.34, -4.95, 19.72], [-7.03, -1.64, 20.63], [-2.35, -6.61, 21.51], [-7.04, -1.65, 22.47], [-2.36, -4.96, 23.35], [-7.02, -3.3, 24.18], [-2.34, -1.65, 6.56], [-0.78, -0.0, 7.26], [-2.34, -0.0, 8.2], [-0.78, -1.65, 9.12], [-2.34, -0.0, 10.0], [-0.78, -0.0, 10.9], [-2.34, -1.65, 11.77], [-0.78, 0.0, 12.68], [-2.34, 0.0, 13.65], [-0.78, -1.65, 14.37], [-2.34, 0.0, 16.22], [-0.78, -1.65, 16.95], [-2.34, -1.65, 17.92], [-0.78, 0.0, 18.83], [-2.34, -1.65, 19.73], [-0.78, -1.65, 20.63], [-2.34, -3.3, 21.54], [-0.77, -1.63, 22.48], [-2.34, -1.66, 23.35], [-6.97, 0.01, 24.23], [-5.46, -11.56, 6.56], [-3.9, -9.91, 7.26], [-5.47, -9.91, 8.2], [-3.9, -11.56, 9.12], [-5.47, -9.91, 10.0], [-3.9, -9.91, 10.9], [-5.47, -11.56, 11.77], [-3.9, -9.91, 12.68], [-5.47, -9.91, 13.65], [-3.9, -11.56, 14.37], [-5.47, -9.91, 16.22], [-3.9, -11.56, 16.95], [-5.47, -11.56, 17.92], [-3.9, -9.91, 18.83], [-5.47, -11.56, 19.71], [-3.91, -11.56, 20.6], [-2.33, -0.0, 21.53], [-3.9, -11.56, 22.42], [-5.44, -11.54, 23.32], [-0.76, 0.02, 24.21], [-8.59, -8.26, 6.56], [-7.03, -6.61, 7.26], [-8.59, -6.61, 8.2], [-7.03, -8.26, 9.12], [-2.34, -9.91, 10.0], [-7.03, -6.6, 10.9], [-8.59, -8.25, 11.77], [-7.03, -6.6, 12.68], [-8.59, -6.6, 13.65], [-7.03, -8.25, 14.37], [-8.59, -6.6, 16.22], [-7.03, -8.25, 16.95], [-8.59, -8.25, 17.92], [-7.03, -6.6, 18.83], [-8.59, -8.26, 19.71], [-7.03, -8.26, 20.6], [-8.59, -9.91, 21.49], [-7.03, -8.25, 22.41], [-8.58, -8.26, 23.24], [-6.99, -9.83, 24.16], [-2.53, 0.82, 38.32], [-8.23, -9.97, 38.1], [-1.09, -1.27, 37.43], [-6.18, -10.5, 36.4], [-5.34, 1.51, 35.8], [-1.54, 0.58, 35.54], [-5.92, -10.57, 33.68], [-6.01, 1.68, 33.45], [-1.27, 0.51, 32.85], [-4.01, 1.19, 31.75], [-8.65, -9.9, 31.15], [-2.49, -0.94, 30.96], [-3.73, 1.1, 29.06], [-3.07, -13.0, 28.78], [-2.22, -1.02, 28.28], [-7.35, -10.27, 27.13], [-6.52, 1.75, 26.39], [-2.63, 0.78, 26.32], [-3.31, -2.48, 38.32], [-5.89, -0.06, 38.1], [-1.88, -4.58, 37.43], [-3.84, -0.6, 36.4], [-6.12, -1.79, 35.8], [-2.32, -2.72, 35.54], [-3.57, -0.67, 33.68], [-6.8, -1.62, 33.45], [-2.06, -2.79, 32.85], [-4.79, -2.12, 31.75], [-6.3, 0.0, 31.15], [-3.27, -4.24, 30.95], [-4.51, -2.18, 29.09], [-6.95, 0.18, 28.8], [-2.98, -4.31, 28.27], [-4.95, -0.33, 27.13], [-7.19, -1.54, 26.39], [-3.42, -2.41, 26.43], [-4.09, -5.78, 38.32], [-6.67, -3.36, 38.1], [-2.66, -7.88, 37.43], [-4.62, -3.9, 36.4], [-6.9, -5.09, 35.8], [-3.1, -6.02, 35.54], [-4.36, -3.97, 33.68], [-7.58, -4.92, 33.45], [-2.84, -6.09, 32.85], [-5.57, -5.42, 31.75], [-7.08, -3.3, 31.15], [-4.07, -7.54, 30.91], [-5.28, -5.5, 29.08], [-7.74, -3.14, 28.8], [-3.78, -7.6, 28.15], [-5.7, -3.58, 27.19], [-7.85, -4.8, 26.24], [-4.3, -5.59, 26.37], [-4.87, -9.08, 38.32], [-7.45, -6.67, 38.1], [-3.44, -11.18, 37.43], [-5.4, -7.2, 36.4], [-7.68, -8.39, 35.8], [-3.88, -9.32, 35.54], [-5.14, -7.27, 33.68], [-8.36, -8.22, 33.45], [-3.62, -9.39, 32.85], [-6.36, -8.72, 31.75], [-7.86, -6.6, 31.15], [-4.86, -10.83, 30.92], [-6.08, -8.8, 29.04], [-8.54, -6.43, 28.75], [-4.59, -10.91, 28.18], [-6.5, -6.91, 27.12], [-8.54, -8.18, 25.84], [-5.08, -9.11, 26.25]], "largest_force_eV_per_A": 0.008}, "notes_on_the_results": {"warnings": ["TaAs₂ has few states at its Fermi level, which its faces, strain or doping can therefore move, and it's calculated without spin–orbit coupling."]}, "run_times": ["structure search with the learned potential PET-MAD and D3 (252 atoms): 305 s on 16 vCPUs (AMD EPYC).", "r²SCAN+rVV10 relaxation of a slab in our DFT code, 2 runs (72 to 252 atoms): 49 to 1,075 s each on 16 vCPUs (AMD EPYC).", "r²SCAN+rVV10 single point of a slab in our DFT code (252 atoms): 502 s on 60 vCPUs (AMD EPYC).", "r²SCAN+rVV10 relaxation of a slab in our DFT code (180 atoms): 425 s on 16 vCPUs (AMD EPYC).", "r²SCAN+rVV10 single point of a slab in our DFT code (180 atoms): 872 s on 16 vCPUs (AMD EPYC).", "r²SCAN+rVV10 single point of a slab in our DFT code (72 atoms): 102 s on 16 vCPUs (AMD EPYC)."]}